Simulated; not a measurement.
{"formula": "Sr6YMn(BO3)6", "space_group": "P-1", "property": "vacancy", "of": {"defect": "B vacancy", "site": ["B", "2i", 0.3793, 0.2985, 0.0398], "charge": 0}, "method": {"name": "r²SCAN+U (U = 1.7 eV on Mn) supercell, relaxed in a fixed cell", "program": "dft", "known_error": ""}, "notes": ["It is in a ferromagnetic supercell of 128 atoms that repeats every 12.1 Å.", "In the compound the chemical potential of B is at most its element's, and wherever it is lower, the vacancy costs less by as much.", "Only the neutral defect was calculated, though in a crystal with a gap a charged one may cost less.", "An element's sites are numbered in the order in which the structure lists them.", "The remaining notes are on the crystal's structure and ground state.", "In our tests on oxides, the gap in r²SCAN with a U missed measured ones by 0.5 eV on average, and was about as often too wide as too narrow.", "r²SCAN+U can choose the wrong magnetic order, or give one to a crystal that really has none.", "With a U, an order of the d orbitals can distort a crystal far more than it really does."], "caution": "The crystal's structure or ground state is in some doubt; see the notes after the results.", "values": {"formation_energy_with_its_atom_put_in_its_element_eV": 8.34, "element_as": "α-rhombohedral B (space group R-3m)", "change_of_net_moment_muB": -1.0}, "structure": {"cell": {"a": 7.629, "b": 7.636, "c": 7.786, "alpha": 104.65, "beta": 105.67, "gamma": 105.36}, "sites": [["Sr", "2i", 0.1648, 0.2639, 0.6536], ["Sr", "2i", 0.2703, 0.6494, 0.1625], ["Sr", "2i", 0.3487, 0.8311, 0.7356], ["Y", "1a", 0, 0, 0], ["Mn", "1h", 0.5, 0.5, 0.5], ["B", "2i", 0.0518, 0.3743, 0.2978], ["B", "2i", 0.2968, 0.0498, 0.3782], ["B", "2i", 0.3793, 0.2985, 0.0398], ["O", "2i", 0.008, 0.819, 0.7219], ["O", "2i", 0.0679, 0.5523, 0.8009], ["O", "2i", 0.183, 0.2779, 0.985], ["O", "2i", 0.2015, 0.9302, 0.4528], ["O", "2i", 0.2345, 0.5003, 0.4315], ["O", "2i", 0.2786, 0.9899, 0.1892], ["O", "2i", 0.4284, 0.2346, 0.4993], ["O", "2i", 0.442, 0.1862, 0.9215], ["O", "2i", 0.4926, 0.5627, 0.7892]], "relaxed_in": "r²SCAN+U (U = 1.7 eV on Mn)", "starting_structure": "a calculated one from the Materials Cloud three-dimensional crystals database, as copied in the data set Massive Atomic Diversity"}, "ground_state": {"method": "r²SCAN+U", "program": "dft", "energy_above_hull_meV_per_atom": 0, "magnetic_order": "ferromagnetic", "kind_of_order_is_decided_in_this_method": false}, "notes_on_the_results": {"notes": ["Of the sites that DFT relaxed, the cheapest is B3.", "Relaxing moves the nearest atoms: 3 O by between 0.29 Å inwards and 0.40 Å outwards. The distances that shorten by 0.4 Å or more, to under 3.6 Å, are 1 Mn–O from 2.20 to 1.74 Å, 1 O–O from 2.39 to 1.50 Å, 1 O–Y from 3.58 to 3.11 Å and 1 O–Sr from 4.06 to 3.53 Å.", "The crystal's gap in r²SCAN+U is 1.48 eV, and the vacancy leaves no level deep in it, and no free electrons or holes. Its filled levels lie up to about 0.2 eV above the valence band.", "If B's charge in the crystal is +3, as was assumed, its vacancy leaves three holes. A U can hold them on single atoms, so relaxations were started with them on chosen atoms, and with none chosen. In the lowest, they go partly to 1 Mn at 3.3 Å from the empty site. The moment within that atom's sphere is 2.4 μB, against 3.4 in the crystal. Every start ended in that state. No start put a lone hole on a single anion. Other placements may be lower.", "A learned potential (PET-OMat) gave DFT its first guesses. It also pushed the atoms around this vacancy to look for other minima, and the lowest that it reached in that way led DFT to the form that counts. Such a search can miss a still lower one. Four further starting structures for DFT, on one of the sites, had a new bond between two of the vacancy's anions, or one anion moved into the empty site. Those gave no clearly lower form. Also relaxed: B1 from a pushed guess, 0.09 eV higher (its largest move is O's 0.63 Å and its shortest new contact is O–O at 1.50 Å); B2 from a pushed guess, 0.18 eV higher (its largest move is O's 0.58 Å and its shortest new contact is O–O at 1.50 Å); B3 from its first guess, 0.37 eV higher (its largest move is O's 0.62 Å and its shortest new contact is Mn–O at 1.75 Å); B3 from a starting structure with bonded anions, 0.47 eV higher; B3 from a starting structure with an anion in the empty site, 0.83 eV higher; B3 from a starting structure with bonded anions, 0.88 eV higher; B3 from a starting structure with an anion in the empty site, 1.13 eV higher.", "The remaining notes are on the crystal's structure and ground state.", "The crystal's relaxation began in space group R-3 with 32 atoms in the primitive cell, and didn't keep that symmetry.", "The magnetic order is undecided, since the lowest states are too close to rank with confidence. The spins lie 7.6 Å or more apart and hardly couple, so they would be paramagnetic at all but the lowest temperatures.", "The gap depends on the order: in r²SCAN+U and on the same k-points, another state, with opposed spins and no net moment, has a gap that is 0.07 eV wider."]}, "run_times": {"this_property": ["The learned potential PET-OMat, relaxations of a supercell with a vacancy (127 atoms, 3 defect positions): 4.6 min on 16 vCPUs (AMD EPYC).", "r²SCAN+U relaxation in a fixed cell, 25 runs (4 k-points, spin-polarised): from 83 s (127 atoms, 9 steps) to 9.7 min (127 atoms, 13 steps) on 16 vCPUs, summing to 1.7 h.", "r²SCAN+U single point, 4 runs (spin-polarised): from 7 s (32 atoms, 16 k-points) to 5.1 min (127 atoms, 12 k-points) on 16 vCPUs (Intel Xeon), summing to 8.8 min.", "Together these used 32 vCPU-hours.", "Its runs, timed or not, include those on the perfect crystal, but not any shared ones behind its element's energy."]}}